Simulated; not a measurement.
{"formula": "Y2MgS4", "space_group": "Fd-3m", "property": "point defect", "of": {"defect": "interstitial Mg"}, "method": {"name": "HSE06 supercell at one k-point, with the atoms held where r²SCAN left them after a search in PBEsol, and corrected for its size", "program": "VASP 6.6.1, with our DFT code for the band gap and the permittivities, and pydefect 0.10.1 for the correction"}, "notes": ["Charges from +2 to 0 were calculated, in a supercell of 56 atoms whose images lie 11.1 Å apart. There, at one mean-value k-point, away from Γ, VASP relaxed nine defect structures with PBEsol, and then, with r²SCAN, the best at each charge that the defect held. A relaxation stops, often at its first step in the second functional, once it is predicted to gain under 4 meV more in the first or 8 meV in the second, and that gain is counted. One that runs out of steps may have up to 50 meV left. The size correction (after Kumagai and Oba) uses a static permittivity of 11.8.", "Only its likeliest places were calculated, so a lower one may have been missed. Only the nearest neighbours are listed, so longer bonds may be left out.", "The remaining notes are on the crystal's structure and ground state.", "The gap in r²SCAN is typically 20 to 30% too narrow, by our tests."], "caution": "Some of these results are doubtful; see the notes after them.", "values": {"host_band_gap_eV": 2.78, "stable_charges": [2, 1, 0], "further_charges_may_be_stable": true, "transition_levels": [{"charges": "+2/+1", "above_valence_band_eV": null, "below_conduction_band_eV": null}, {"charges": "+1/0", "above_valence_band_eV": null, "below_conduction_band_eV": null}]}, "structure": {"origin_choice": 2, "cell": {"a": 11.141}, "sites": [["Y", "16c", 0, 0, 0], ["Mg", "8b", 0.375, 0.375, 0.375], ["S", "32e", 0.2456, 0.2456, 0.2456]], "relaxed_in": "r²SCAN", "starting_structure": "a calculated one from the Materials Project"}, "ground_state": {"method": "r²SCAN", "program": "our DFT code", "energy_above_hull_meV_per_atom": 11, "magnetic_order": "none"}, "notes_on_the_results": {"notes": ["VASP then ran HSE06 on three of the defect's structures and on the perfect cell, with the atoms held. Those are the states that were stable in r²SCAN or might become so, and the hybrid hasn't tested any other charge. The valence-band top is the perfect cell's highest level, moved by r²SCAN's step from its k-point to the true top, and the gap of 2.8 eV is HSE06's by our DFT code.", "A carrier is widely spread in the hybrid. In so small a cell its exchange with itself and the size correction then make its level too deep, so that isn't settled.", "As the Fermi level rises through the gap, the defect's charge goes from +2 to +1, then 0. (+2/+1) isn't settled, and came out 2.63 eV above the valence-band top and 0.15 eV below the conduction-band bottom. (+1/0) isn't settled: at a charge of 0, a further electron may well be held like the one before it, but this method can't show by how much. It isn't known whether the defect can turn negative.", "Counting from the valence-band top, the study from r²SCAN's energies, in the same gap, has (+2/+1) at 2.69 eV; (+1/0) not settled.", "At a charge of +2, it has 5 S at 2.48 to 2.88 Å, and one Mg atom has moved 1.9 Å away from it. At a charge of +1, with one unpaired electron and 51% of the atoms' spin on six Y, it has 5 S at 2.47 to 2.89 Å, and one Mg atom has moved 1.9 Å away from it.", "At a charge of +1 a carrier has a wide orbital, which in so small a cell gains up to 0.09 eV too much by exchange with itself, so it may be bound that much less.", "These further numbers aren't settled. By HSE06's own states, at +2, +1 and 0, (+1/0) lies 0.14 eV inside the conduction band. The energy of so spread an electron depends on the cell. At its one k-point, the perfect crystal's lowest empty level lies 0.42 eV above the conduction-band bottom, and the electron gains up to 0.09 eV by exchange with itself.", "HSE06 often makes so wide a gap too narrow, by a few tenths of an eV or, in the widest, by over 2 eV, so levels may lie further from one edge or both than is given, and one just inside the true gap may be missed."], "on_the_method": {"known_error": "This sort of defect wasn't checked systematically, but donors' levels deeper than 0.1 eV were 0.3 eV from measured ones on average, and anion vacancies' 0.5 eV."}}, "run_times": {"this_property": ["Our DFT code, r²SCAN single point (14 atoms, 3×3×3 k-mesh): 5 s on 4 vCPUs (Intel Xeon).", "Our DFT code, HSE06 single point (14 atoms, 3×3×3 k-mesh): 12 s on 16 vCPUs (AMD EPYC).", "Our DFT code, r²SCAN single point with band energies (14 atoms, 4×4×4 k-mesh, bands at 4 k-points): 7 s on 4 vCPUs (Intel Xeon).", "Our DFT code, r²SCAN DFPT Γ-point phonons, permittivity and Born charges with their ground state (14 atoms, 4×4×4 k-mesh, further k-points of its own for the field's response): 35 s on 16 vCPUs (AMD EPYC).", "pydefect, finite-size charge corrections, 10 runs: 2 to 3 s each on 4 vCPUs (AMD EPYC), summing to 26 s.", "Its runs, timed or not, include those on the perfect crystal, and the semilocal search for the defect's structures."]}}